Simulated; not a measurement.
{"formula": "Ca2CuAg3", "space_group": "Fmmm", "property": "orbital make-up of the electronic states", "method": {"name": "r²SCAN, with Löwdin's projections of the states", "program": "our DFT code", "known_error": "In our tests on 61 crystals, our DFT code and VASP agreed within 0.05 eV on a centre and 1 point on a share nine times in ten, but another choice of orbitals often changes a share by 10 to 60% of itself, and typically moves a centre by 0.1 eV, or by 0.3 for an early metal's d and 0.7 for a metal's p."}, "notes": ["Our DFT code projects the states on free atoms' orbitals, made orthogonal by Löwdin's method, and our own script averages over energy, so counts and shares are approximate.", "A shell's centre is the mean energy of the middle 80% of its filled states, over all its element's atoms, and its marks are the means around their 10% and 90% points. Its count includes its share of the bonds, so a formally empty shell has one too.", "Energies are from the Fermi level, and states are counted down to −12 eV. A shell may have gaps between its marks, so its centre is a mean and needn't be a level. Weight in a distant band can pull a mark far out, and the centre too.", "Densities of states are of both spins, and are converged to about 5%, except beside narrow peaks and in dips. Those at the Fermi level are averaged over about 0.1 eV, so beside a steep edge they take in its tail.", "The empty d shell of Ca is projected on for the shares, and not for the counts.", "The d shell of Ca is wide enough to take in part of the neighbours' states, so its weight at the Fermi level can be too high."], "caution": "Some of these results are doubtful; see the notes after them.", "structure": {"cell": {"a": 7.389, "b": 9.172, "c": 15.864}, "sites": [["Ca", "8f", 0.25, 0.25, 0.25], ["Ca", "8g", 0.2504, 0, 0], ["Cu", "8i", 0, 0, 0.1664], ["Ag", "8i", 0, 0, 0.3281], ["Ag", "16m", 0, 0.2421, 0.086]], "relaxed_in": "r²SCAN", "starting_structure": "a calculated one from the Alexandria database"}, "values": {"filled_shells": {"Cu 3d": {"electrons_per_atom": 9.9, "centre_eV": -2.57, "lower_mark_eV": -3.5, "upper_mark_eV": -2.3}, "Ag 4d": {"electrons_per_atom": 9.9, "centre_eV": -5.08, "lower_mark_eV": -5.8, "upper_mark_eV": -4.1}}, "states_at_the_fermi_level_per_eV_per_atom": 0.36, "mean_states_per_eV_per_atom_in_ranges_from_the_fermi_level": {"−1.5 to 0 eV": 0.3, "−0.3 to 0 eV": 0.32, "0 to 0.3 eV": 0.39, "0 to 1.5 eV": 0.57}, "shares_at_the_fermi_level_percent": {"Ca 3d": 31, "Ag 4d": 4, "Cu 3d": 3, "the rest": 63}, "states_at_the_fermi_level_per_eV_per_atom_of_its_element": {"Ca 3d": 0.33, "Cu 3d": 0.055, "Ag 4d": 0.027}}, "ground_state": {"method": "r²SCAN", "program": "our DFT code", "energy_above_hull_meV_per_atom": 62, "magnetic_order": "none"}, "notes_on_the_results": {"notes": ["Within 1.5 eV of the Fermi level the density of states, per eV and atom and averaged over about 0.1 eV, is highest (0.69) at +1.05 eV. Within 1.5 eV of the Fermi level it is lowest (0.27) at the lower end of that range.", "The rest of the states lies in shells that aren't named, such as most elements' outer s, or in no orbital, as between the atoms. At the Fermi level it is so large that the named shells are a poor description. Most metals' empty p shells aren't projected on, so their neighbours' counts and shares take in part of that weight."]}, "run_times": {"this_property": ["Our DFT code, r²SCAN single point with density of states, 2 runs (12 atoms, 7×7×7 k-mesh, 12×12×12 k-mesh for the density of states): 63 to 99 s each on 16 vCPUs (Intel Xeon).", "Of these, the runs added for the analysis of the shells (methods run: r²SCAN) used 17 vCPU-minutes.", "Of these, the runs added for the analysis of the Fermi level (methods run: r²SCAN) used 26 vCPU-minutes.", "A calculation may also rest on runs that weren't added for it."]}}